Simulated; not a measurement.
{"formula": "CrZrSnO6", "space_group": "P4_2nm", "property": "magnetocrystalline anisotropy and orbital moments", "method": {"name": "r²SCAN with spin–orbit coupling, in the projected form, by second variation, without the spins' canting", "program": "dft", "known_error": "Our tests hardly cover such a crystal, and so don't give its error. r²SCAN has no unique form for spins that can tilt. On 60 random magnets with small cells, in the DFT code but with older PAW data and coarser k-meshes, the spin–orbit part in its multicollinear form, which we trust less, differed from the projected form's by a median of 21%, and had the other sign for 6."}, "notes": ["The anisotropy is for 0 K, and includes the dipolar energy. We haven't tested the orbital moments against measurements.", "An element's sites are numbered as they come in the structure.", "The remaining notes are on the crystal's structure and ground state.", "r²SCAN+U can choose the wrong magnetic order, or give one to a crystal that really has none."], "caution": "Some of these results are doubtful; see the notes after them.", "values": {"anisotropy_constant_MJ_per_m3": 0.076, "anisotropy_energy_meV_per_magnetic_atom": 0.049, "easy_axis": "c", "direction_is_clear_of_the_known_error": false, "orbital_moments_μB": {"spins along c": {"Cr": -0.029}, "spins along a": {"Cr": -0.03}}}, "structure": {"cell": {"a": 4.687, "c": 9.4}, "sites": [["Cr", "2a", 0, 0, 0], ["Zr", "2a", 0, 0, 0.3301], ["Sn", "2a", 0, 0, 0.6668], ["O", "4c", 0.1878, 0.1878, 0.8427], ["O", "4c", 0.1925, 0.1925, 0.1573], ["O", "4c", 0.2126, 0.2126, 0.5017]], "relaxed_in": "r²SCAN+U (U = 1 eV on Cr)", "starting_structure": "a calculated one from the Alexandria database"}, "ground_state": {"method": "r²SCAN+U", "program": "dft", "energy_above_hull_meV_per_atom": 109, "magnetic_order": "antiferromagnetic"}, "notes_on_the_results": {"notes": ["In the calculated order, spins are opposed in all of the Cr–Cr pairs at 4.69 Å and in half at 5.75 Å. The real crystal's pattern can be another.", "These values may be far off, even in sign, since it is an insulator whose Cr has 2 of one spin's d orbitals, and none of the other's, over 80% full.", "Spin–orbit coupling is added to the collinear state by second variation. In r²SCAN the spin moments within atomic spheres are Cr ±1.71, O3 ±0.05 μB. This calculation leaves out the U, so its moments and gap differ from the ground state's. Without spin–orbit coupling, and on a rough k-mesh, the gap is about 0.8 eV.", "The easy axis comes out as c. Spins at right angles to it, along a, cost 0.049 meV per magnetic atom more, so K = 0.076 MJ/m³. K is less than semilocal functionals usually miss by in an insulator, so which direction is easier isn't settled.", "In meV per magnetic atom, the energy along a less that along c is made of +0.041 from spin–orbit coupling in second variation and +0.007 from the dipolar fields between the atoms (without a sample's shape). Half the change in each element's spin–orbit energy is Cr +0.052, Zr −0.007, Sn −0.006, O +0.002. That splits what two elements cause together equally between them, and would add up to the first part if second order were exact.", "Orbital moments are means over a site's atoms, projected on orthogonalised (Löwdin) atomic orbitals, in second variation, and positive where parallel to the atom's spin.", "The dipolar part is summed over the spin density of the run without spin–orbit coupling. It leaves out each atom's field on itself, taking an atom to be all the points that lie nearest to it.", "In its projected form, r²SCAN sees the spin density only along the direction that is being tested, so a tilt of the spins away from that direction has no exchange field. Symmetry lets the spins cant when they lie along some of these directions. The projected form leaves out the energy of that canting, which can exceed the whole anisotropy, and reverse its sign. Second variation in the multicollinear form, which includes canting but can also give an ion a false anisotropy, above all one of spin ½, would make the whole energy along a less that along c +0.051 meV per magnetic atom, in place of +0.049.", "The finest k-mesh has 256 points, with a smearing of 0.05 eV. The directions are compared by their free energies at that smearing. The PAW data and the cutoff, of 594 eV, are the defaults of the DFT code.", "The remaining notes are on the crystal's structure and ground state.", "In our tests on oxides of tetravalent or pentavalent Cr, so narrow a gap in r²SCAN with a U was typically a quarter of HSE06's. So it may be several times too narrow, though the only one that we could set against measurement was too wide."]}, "run_times": {"this_property": ["r²SCAN single point (36 atoms, 32 k-points, spin-polarised): 47 s on 8 vCPUs (Intel Xeon).", "NumPy and SciPy, dipolar sum over the spin density: 44 s on 8 vCPUs (Intel Xeon).", "r²SCAN single point with force-theorem magnetic anisotropy, continued from the converged state, 3 runs (36 atoms, 32 k-points, spin-polarised): from 2.3 min to 7.2 min (256-point k-mesh for the non-self-consistent bands) on 8 vCPUs (Intel Xeon), summing to 16 min.", "Together these used 2.3 vCPU-hours."]}}